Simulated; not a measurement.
{"formula": "ZnGeP2", "space_group": "I-42d", "property": "the band gap as a Kohn–Sham gap plus an explicit derivative discontinuity", "method": {"name": "the GLLB-SC potential, starting from the crystal as relaxed in r²SCAN", "program": "GPAW 26.7.0", "run_in": "GLLB-SC", "in_general": "Kuisma and colleagues' potential (2010) models exact exchange, and jumps when an electron is added. It runs self-consistently on the ground state's structure, in any antiferromagnetic order, without spin–orbit coupling. Against measured gaps (Tran and Blaha's list, 2017), at measured cells, ours err by 0.35 eV without bias for 29 common s–p semiconductors. They average 0.8 eV too high for 19 wide-gap insulators, and 0.9 too low for four copper(I) compounds. GPAW gives the levels and the discontinuity, and our own scripts find the band edges. Any check in JDFTx uses pseudopotentials from an atomic solver of our own, since it can't read GPAW's files."}, "values": {"band_gap_in_GLLB-SC_in_eV": 1.99, "excess_of_the_least_direct_gap_over_the_band_gap_in_GLLB-SC_in_eV": 0.22}, "structure": {"cell": {"a": 5.447, "c": 10.73}, "sites": [["Zn", "4a", 0, 0, 0], ["Ge", "4b", 0, 0, 0.5], ["P", "8d", 0.2542, 0.25, 0.125]], "relaxed_in": "r²SCAN", "starting_structure": "a measured one from the Crystallography Open Database"}, "notes_on_the_results": {"notes": ["Band gap in GLLB-SC, by GPAW, on the structure that r²SCAN gave: 1.99 eV, indirect, from Γ to a point near k = (0.14, 0, 1). The least direct gap is 2.21 eV, at Γ. Here k is in the reciprocal axes of the conventional cell.", "The Kohn–Sham levels lie 1.41 eV apart, and the derivative discontinuity raises the empty ones by 0.59 eV.", "Band gap in r²SCAN itself, by our DFT code in the ground state: 1.43 eV, indirect, from Γ to a point near k = (0.14, 0, 1)."]}, "run_times": {"this_calculation": ["GPAW, GLLB-SC ground state and band-edge search (8 atoms, 75 k-points): 95 s on 16 vCPUs (AMD EPYC)."]}}